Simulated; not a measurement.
{"formula": "Ga2O3", "space_group": "C2/m", "property": "point defect", "of": {"defect": "Mo on Ga's site", "site": ["Ga", "4i", 0.0905, 0, 0.2948]}, "method": {"name": "DD-RSH-CAM supercell at one k-point, with the atoms relaxed from where r²SCAN left them after a search in PBEsol, and corrected for its size, with r²SCAN's changes of energy in a larger supercell of 160 atoms", "program": "VASP 6.6.1, with our DFT code for the band gap and the permittivities, and pydefect 0.10.1 for the correction", "known_error": "Only four levels of V to Ni in semiconductors were checked, which were 0.5 eV from measured ones on average and up to 1.2; those tests had no larger supercell, no relaxation in the hybrid and no 4d or 5d guest. This method failed a later check on impurities of many sorts, though it would have passed without the cases in Ge. It missed 6 of 24 measured levels, and we allowed at most a fifth. With each missed one put at a band edge, it was off by 19% of the gap on average, and a guess of mid-gap by 28%. That leaves out 82 more, which it hadn't settled or hadn't been run for. Of the 17 in hosts other than Ge it missed 3, and was off by 14%, against that guess's 25%."}, "notes": ["Where Mo has a partly filled d or f shell, its levels are less sure, since its starting structures and spins come from semilocal functionals, and a hybrid too can misplace such a shell.", "Each charge's spin was chosen at a k-point that splits degenerate levels, and in PBEsol unless another came close there, so a higher one may be the true one. Only the nearest neighbours are listed, so longer bonds may be left out. An element's sites are numbered in the order in which the structure lists them.", "In our tests on nine oxides of Zn, Cd or main-group metals, DD-RSH-CAM's gap was always wider than the measured one, by 0.7 eV on average. So this gap may be too wide, and levels may lie nearer one edge or both than is given.", "The remaining notes are on the crystal's structure and ground state.", "The gap in r²SCAN is typically 20 to 30% too narrow, by our tests."], "structure": {"cell": {"a": 12.255, "b": 3.039, "c": 5.808, "beta": 103.81}, "sites": [["Ga", "4i", 0.0905, 0, 0.2948], ["Ga", "4i", 0.3413, 0, 0.1855], ["O", "4i", 0.1642, 0, 0.6092], ["O", "4i", 0.1733, 0, 0.0635], ["O", "4i", 0.4963, 0, 0.7562]], "relaxed_in": "r²SCAN", "starting_structure": "a measured one from the Crystallography Open Database"}, "values": {"host_band_gap_eV": 5.73, "stable_charges": [3, 2, 1, 0], "transition_levels": [{"charges": "+3/+2", "above_valence_band_eV": 2.53, "below_conduction_band_eV": 3.2}, {"charges": "+2/+1", "above_valence_band_eV": 3.4, "below_conduction_band_eV": 2.32}, {"charges": "+1/0", "above_valence_band_eV": 5.36, "below_conduction_band_eV": 0.37}], "capture_of_a_carrier": {"charge_before": 3, "captures": "electron", "zero_phonon_line_eV": 3.2, "relaxation_energy_eV": 1.22, "mean_phonon_energy_meV": 94, "huang_rhys_factor": 12.9, "classical_barrier_to_nonradiative_capture_eV": 0.8, "emission_peak_if_radiative_eV": 1.97, "emission_width_at_300_K_eV": 0.82}}, "ground_state": {"method": "r²SCAN", "program": "our DFT code", "energy_above_hull_meV_per_atom": 0, "magnetic_order": "none"}, "notes_on_the_results": {"notes": ["Charges from +3 to −1 were calculated, in a supercell of 80 atoms whose images lie 9.5 Å apart. There, at one mean-value k-point, away from Γ, VASP relaxed 56 defect structures with PBEsol, and then, with r²SCAN, the best at each charge that the defect held. A relaxation stops, often at its first step in the second functional, once it is predicted to gain under 4 meV more in the first or 8 meV in the second, and that gain is counted. One that runs out of steps may have up to 50 meV left. The size correction (after Kumagai and Oba) uses a static permittivity of 10.0 to 12.4 by axis. Each of two sites of Ga had its own search through the charges. The numbers here are for the site Ga1, on which the defect costs least in PBEsol at a charge of +3.", "VASP then relaxed the perfect cell and four of the defect's structures in DD-RSH-CAM, on the same lattice. The perfect cell's atoms moved by up to 0.05 Å, which gained 0.13 eV, and the defect's structures were given the same moves beforehand. The valence-band top is the perfect cell's highest level, moved by r²SCAN's step from its k-point to the true top. The gap of 5.73 eV is DD-RSH-CAM's by our DFT code on r²SCAN's structure, plus the 0.06 eV by which relaxing widened it at the cell's k-point. DD-RSH-CAM's share of exact exchange falls from 100% at short range to 26% at long range, which is the inverse of the crystal's electronic permittivity, and is half way between at 0.3 Å.", "With r²SCAN, VASP also relaxed the states that are stable or nearly so in a larger supercell, of 160 atoms whose images lie 12.2 Å apart, and corrected them likewise. That changed their energies by +0.10 eV at +3, +0.03 eV at +2, 0.00 eV at +1 and +0.01 eV at 0. DD-RSH-CAM wasn't run in that cell, and its energies at those charges are given the same changes.", "As the Fermi level rises through the gap, the defect's charge goes from +3 to +2, then +1, then 0. (+3/+2) lies 2.53 eV above the valence-band top and 3.20 eV below the conduction-band bottom. (+2/+1) lies 3.40 eV above the valence-band top and 2.32 eV below the conduction-band bottom. (+1/0) lies 5.36 eV above the valence-band top and 0.37 eV below the conduction-band bottom. No negative state was found to be stable in the gap.", "Counting from the valence-band top, the study from r²SCAN's energies, in HSE06's gap of 4.2 eV, has (+3/+2) at 1.76 eV; (+2/+1) at 2.76 eV; (+1/0) not settled. That puts (+3/+2) 2.42 eV and (+2/+1) 1.42 eV below HSE06's conduction-band bottom.", "At a charge of +3, it has 4 O at 1.72 to 1.75 Å, where Ga had 4 O at 1.83 to 1.86 Å. At a charge of +2, with one unpaired electron and 90% of the atoms' spin on one Mo, it has 4 O at 1.78 to 1.83 Å, where Ga had 4 O at 1.83 to 1.86 Å. At a charge of +1, with two unpaired electrons and 89% of the atoms' spin on one Mo, it has 4 O at 1.86 to 1.92 Å, where Ga had 4 O at 1.83 to 1.86 Å. At a charge of 0, with one unpaired electron and 90% of the atoms' spin on one Mo, it has 4 O at 1.88 to 2.05 Å, where Ga had 4 O at 1.83 to 1.86 Å, and lies 0.4 Å off the site.", "The defect's own relaxation in DD-RSH-CAM gained 0.11 eV at +3, 0.13 eV at +2, 0.10 eV at +1 and 0.09 eV at 0.", "At a charge of +3 the defect can capture an electron from the conduction-band bottom, which frees 3.20 eV. The atoms then move, by 2.8 amu^½ Å in mass-weighted distance, and give 1.22 eV to phonons, so the emission peaks at 1.97 eV. Of that relaxation, 0.27 eV is the correction for the cell's size, mostly for the ions' polarisation beyond it. The motion and its forces are only those within the cell. By the forces that set off that motion, the phonons' mean energy is 94 meV, and so the Huang–Rhys factor is 13. That makes the band 0.80 eV wide at half its height in the cold, and 0.82 eV at 300 K. The two states' parabolas cross 0.80 eV up, which is the classical barrier to capture without light. Any error in DD-RSH-CAM's gap passes into these energies. Stiff modes rule the phonons' mean energy, so the Huang–Rhys factor is a lower bound. This isn't the light of a transition within Mo's own d or f shells, which wasn't calculated. This hybrid's light wasn't checked against measurement.", "The levels on the other site are only for information, and are from r²SCAN's energies in the first supercell, counted from HSE06's valence-band top. On Ga2 it costs 0.28 eV less in mid-gap, and has (+3/+2) at 1.27 eV; (+2/+1) at 2.26 eV; (+1/0) at 3.25 eV.", "The functionals r²SCAN, HSE06 and DD-RSH-CAM agree that this defect can turn positive (a donor level), and that it is stable at a charge of +3, +2, +1 and 0. A level counts here however deep it is, and needn't dope the crystal. Further charges may be stable in r²SCAN and HSE06. Of the levels that can be compared, (+2/+1) differs most: r²SCAN, HSE06 and DD-RSH-CAM put it 66%, 63% and 59% of the way up their gaps, and differ by 7% of the gap. Levels that aren't settled in r²SCAN or HSE06 are left out of this comparison, and the functionals may differ more on those. These results aren't independent: each hybrid starts from r²SCAN's structures and spins and tries no other charge, and r²SCAN takes HSE06's band edges.", "Across a series of dopants on Ga's site in this crystal, r²SCAN and HSE06 agree on the trend of the levels that both give as values. Among 8 dopants, 25 pairs of those levels have the same charges and lie at least 5% of the gap apart in some functional, and both put 25 of these pairs in the same order. That leaves out any level that one of them doesn't settle, on which they may agree less. On whether a dopant can turn positive, negative, both or neither anywhere in the gap, they agree for 9 of the 10 whose stable charges both give. DD-RSH-CAM has too few of those levels to be compared."]}, "run_times": {"this_property": ["Our DFT code, r²SCAN DFPT permittivity and Born charges with their ground state (10 atoms, 96 k-points, further k-points of its own for the field's response): 20 s on 4 vCPUs (AMD EPYC 9R45).", "Our DFT code, RPA@r²SCAN dielectric matrix at one q-point with its ground state (10 atoms, 6 k-points, 943 empty bands, 150 eV screening cutoff): 6 s on 16 vCPUs (AMD EPYC).", "Our DFT code, DD-RSH-CAM single point (10 atoms, 72 k-points): 25 s on 16 vCPUs (AMD EPYC).", "Our DFT code, DD-RSH-CAM's screened stand-in single point with band energies (10 atoms, 72 k-points, bands at 5 k-points): 52 s on 16 vCPUs (AMD EPYC).", "Our DFT code, r²SCAN single point (10 atoms, 96 k-points): 14 s on 4 vCPUs (Intel Xeon).", "Our DFT code, HSE06 single point with band energies (10 atoms, 72 k-points, bands at 5 k-points): 32 s on 16 vCPUs (Intel Xeon).", "Our DFT code, r²SCAN single point with band energies (10 atoms, 200 k-points, bands at 4 k-points): 5 s on 4 vCPUs (Intel Xeon).", "Our DFT code, r²SCAN DFPT Γ-point phonons, permittivity and Born charges with their ground state (10 atoms, 96 k-points, further k-points of its own for the field's response): 20 s on 16 vCPUs (Intel Xeon).", "pydefect, finite-size charge corrections, 67 runs: 1 to 3 s each on 4 vCPUs (AMD EPYC), summing to 2.2 min.", "Its runs, timed or not, include those on the perfect crystal, and the semilocal search for the defect's structures."]}}